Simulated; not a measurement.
{"material": "amorphous SiO₂/largely crystalline HfO₂ with an oxide layer of 50% C and 50% Y", "family": "dipole layers between amorphous silica and largely crystalline hafnia", "design": {"dopant": "Y", "codopant": "C", "share": 50}, "added_cations_1e14_per_cm2": {"C": 3.63, "Y": 3.63}, "method": "Learned potentials made this structure. NEP89 quenched the two films, and PET-MAD relaxed them, and then, with every mass set to 25 u, melted the middle of the stack at 5000 K, held it at 3200 K for 4.5 ps, cooled it to 1400 K in 9 ps and then to 100 K, and relaxed it. r²SCAN at 500 eV (PAW, Γ point, dipole correction) then relaxed it for up to 12 steps, towards 0.12 eV/Å. Atoms tagged 0 stayed where the potentials put them, and those tagged 2 moved as one body. The undoped stacks' and crystalline oxides' values were calculated beforehand in the DFT code, with the same PAW files. A threshold shift is the vacuum step of a blank, which is the same stack with a layer of HfO₂, less this stack's. In trials with C alone, no chain of bonds joined the silica to the hafnia in 12 of 16 cells. The shift of such a cell is that of two separate faces with the oxide between them, and not of a bonded gate stack. About half of the carbon was free CO₂.", "check_against_measurements": "This method missed its check: for six elements, differences between mean shifts were 0.32 V off, where 0.25 was allowed and predicting no change gives 0.44. That supports a large change's direction, and not its size. The other quantities are unchecked. No measured shift was compared for C. Measured with Y alone, in other stacks: −0.14 V for 0.1 nm of its oxide, and −0.22 V for 0.7 nm (Zheng et al., IEEE Transactions on Electron Devices, 2022).", "limits": "There is no silicon channel, gate metal or fixed charge, and the layer was put at the interface by hand. The potentials have no explicit long-range electrostatics. PET-MAD's energies favour large dipoles more than r²SCAN's do, so it probably exaggerates differences between layers. The slab's free faces can set its gap. The melt's height is fixed by an assumed volume for each oxide, which the added thickness mostly repeats.", "note": "This is one small glass. Its step scatters from glass to glass by 0.6 to 1.2 V, depending on the layer, so only the mean of many is a prediction. A state's shares are as the DFT code divides it among the atoms, and another division would give other shares.", "zero_of_the_shifts": "The blank only adds HfO₂ to HfO₂, which should shift nothing, yet its vacuum step lies 0.26 ± 0.05 V from that of the stack with no layer, for an unknown cause. So the zero of these shifts is unsure by about that much, and those from the blank were mostly more negative than the measured ones.", "threshold_shift_of_all_cells_V": {"mean": -0.481, "standard_error": 0.088, "cells": 124, "mean_from_the_stack_with_no_layer": -0.215}, "r2SCAN": {"vacuum_step_hafnia_less_silica_eV": -1.512, "slab_gap_eV": 4.298, "highest_filled_state_shares": {"Si": 0.02, "O": 0.95, "Hf": 0.01, "Y": 0.01, "C": 0.01}, "lowest_empty_state_shares": {"Si": 0.0, "O": 0.38, "Hf": 0.61, "Y": 0.0, "C": 0.0}, "threshold_shift_V": -0.401, "largest_force_left_eV_per_angstrom": 0.059, "dopants": {"C": {"effective_coordination_number": 2.24, "oxygen_bond_angstrom": 1.191, "share_of_its_oxygens_on_Si": 0.0, "share_of_its_oxygens_on_Hf": 0.11}, "Y": {"effective_coordination_number": 5.58, "oxygen_bond_angstrom": 2.257, "share_of_its_oxygens_on_Si": 0.25, "share_of_its_oxygens_on_Hf": 0.65}}, "Si_O_Si_bridges": 46, "oxygens_on_one_Si": 4, "O_O_bonds": 0}, "structure_from_the_learned_potentials": {"cell_angstrom": [10.5, 10.5, 30.0], "elements": "Si Si O O O O Si Si O Si Si Si O O Si O O O O O Si Si Si O Si Si O O Si Si O Si O O O O O Si Si O O O O O O O O O O O Si O Si O O O Si O O O Si O O O O O O O O Si Si O O O O O O O O Hf Hf O Hf Hf O O Hf O O Hf Hf O O O Hf O O O O O O O Hf O O Hf Hf Hf Hf O O Hf Hf O O O Hf Hf O O O O O O Hf O O Hf Hf O O O O Hf O O Hf O O O Hf O Hf O O O O O Y O O O O O C C O Y O Y O O O C Y C", "tags": "0101000101110111110101010110000011101111000110111011010110100001100110101222221122222221122112121212111111122221122122211121221212122111112211111111111111111111111111", "positions_angstrom": [[0.085, 1.847, 6.441], [1.087, 8.201, 9.494], [5.733, 1.923, 9.103], [1.351, 2.865, 11.509], [9.48, 2.924, 5.81], [9.494, 8.159, 6.381], [8.336, 3.964, 6.436], [0.864, 9.0, 13.998], [6.788, 7.422, 6.151], [2.918, 2.467, 11.358], [6.876, 1.916, 10.234], [2.605, 9.876, 11.771], [6.843, 3.628, 5.862], [3.054, 6.461, 12.087], [4.253, 7.434, 11.527], [5.652, 4.159, 18.961], [5.617, 6.834, 12.14], [9.932, 9.159, 13.263], [8.656, 5.58, 6.332], [7.934, 7.494, 13.139], [0.212, 9.227, 6.732], [0.155, 3.944, 11.436], [4.4, 2.756, 8.708], [9.421, 3.548, 12.422], [8.275, 7.118, 6.813], [8.713, 7.415, 9.963], [1.589, 9.086, 10.758], [4.267, 8.167, 5.369], [3.259, 9.254, 6.12], [3.869, 7.798, 8.488], [1.657, 8.867, 6.008], [5.261, 3.991, 6.123], [7.325, 2.306, 13.377], [7.93, 6.264, 10.816], [1.31, 7.411, 13.846], [4.216, 2.88, 5.498], [3.92, 8.95, 12.009], [6.559, 0.869, 12.991], [7.153, 6.384, 12.255], [3.554, 3.161, 10.011], [1.594, 2.156, 5.892], [10.28, 0.24, 6.245], [2.362, 7.375, 8.916], [4.606, 7.643, 9.93], [1.882, 9.998, 13.222], [8.092, 7.309, 8.433], [8.359, 1.6, 9.603], [2.973, 0.833, 11.201], [7.112, 3.354, 10.976], [3.715, 9.208, 7.69], [7.81, 3.54, 12.435], [8.509, 8.765, 10.923], [5.203, 6.975, 6.048], [7.252, 4.954, 13.018], [8.313, 3.641, 8.017], [7.574, 10.109, 13.15], [8.493, 8.915, 12.576], [0.012, 2.103, 8.042], [10.329, 7.232, 9.86], [4.516, 6.73, 7.488], [3.172, 1.799, 6.169], [5.078, 5.465, 5.423], [3.427, 1.845, 7.78], [0.684, 5.425, 11.885], [10.016, 3.792, 9.947], [3.462, 0.288, 5.612], [4.916, 3.97, 7.735], [3.74, 2.976, 12.615], [6.345, 0.897, 11.37], [9.313, 2.744, 8.91], [1.75, 6.0, 13.011], [0.502, 9.185, 8.35], [0.467, 7.924, 18.733], [4.418, 4.282, 22.818], [1.941, 2.527, 24.576], [4.75, 6.032, 24.629], [10.0, 2.524, 24.63], [1.941, 6.029, 24.576], [8.363, 7.541, 18.918], [9.81, 5.992, 18.817], [3.307, 9.529, 23.102], [7.19, 9.53, 24.574], [5.895, 7.778, 24.204], [0.644, 4.274, 24.205], [4.418, 0.78, 22.819], [1.89, 7.779, 22.617], [0.643, 7.775, 24.204], [3.111, 9.594, 20.739], [5.838, 2.572, 20.879], [0.646, 0.775, 24.205], [8.558, 9.528, 23.102], [7.729, 6.143, 15.901], [8.481, 0.636, 15.804], [9.67, 0.776, 22.818], [1.73, 0.79, 17.013], [7.14, 7.775, 22.617], [5.418, 0.583, 19.344], [1.941, 9.527, 24.576], [0.523, 9.523, 20.816], [7.192, 6.03, 24.577], [0.542, 2.47, 20.502], [0.516, 0.503, 18.704], [7.111, 4.26, 20.438], [3.201, 4.274, 19.103], [2.594, 2.22, 15.972], [1.645, 7.772, 20.477], [1.7, 4.29, 20.45], [3.307, 6.031, 23.103], [5.893, 0.778, 24.205], [4.749, 9.528, 24.629], [7.188, 2.527, 24.574], [4.107, 9.515, 18.964], [4.424, 2.581, 19.466], [10.001, 6.026, 24.627], [1.89, 4.278, 22.619], [4.848, 6.202, 17.261], [8.557, 2.525, 23.104], [8.558, 6.026, 23.102], [4.747, 2.531, 24.631], [8.531, 4.256, 18.866], [3.0, 7.576, 18.918], [6.033, 9.986, 16.737], [9.668, 4.274, 22.819], [8.352, 2.572, 20.954], [3.307, 2.53, 23.102], [7.14, 0.777, 22.618], [8.359, 0.986, 18.925], [5.892, 4.279, 24.206], [9.789, 2.556, 18.866], [7.138, 4.28, 22.62], [8.345, 5.951, 20.968], [1.89, 0.78, 22.618], [9.668, 7.777, 22.815], [7.112, 7.575, 20.491], [0.094, 6.083, 16.949], [5.852, 5.956, 20.712], [7.096, 0.967, 20.506], [3.066, 2.498, 20.991], [4.419, 7.78, 22.816], [10.0, 9.526, 24.629], [1.643, 0.754, 20.467], [0.538, 6.05, 20.5], [4.424, 5.981, 19.32], [7.939, 9.529, 20.87], [2.927, 1.174, 18.767], [4.609, 4.602, 15.728], [10.099, 1.505, 14.393], [5.71, 1.78, 16.655], [1.713, 7.663, 16.936], [9.13, 4.388, 15.316], [0.575, 4.255, 18.725], [5.488, 8.116, 19.379], [0.909, 9.424, 15.599], [0.149, 2.295, 17.035], [4.129, 5.472, 16.489], [5.9, 0.625, 16.649], [5.313, 0.861, 13.976], [4.245, 2.674, 14.575], [2.979, 9.615, 17.273], [9.473, 9.505, 19.19], [2.827, 5.676, 16.568], [3.056, 6.047, 20.971], [1.835, 4.88, 14.163], [8.441, 5.274, 15.6], [1.08, 4.193, 16.126], [9.299, 1.089, 15.076]]}, "structure_after_r2SCAN": {"cell_angstrom": [10.5, 10.5, 30.0], "elements": "Si Si O O O O Si Si O Si Si Si O O Si O O O O O Si Si Si O Si Si O O Si Si O Si O O O O O Si Si O O O O O O O O O O O Si O Si O O O Si O O O Si O O O O O O O O Si Si O O O O O O O O Hf Hf O Hf Hf O O Hf O O Hf Hf O O O Hf O O O O O O O Hf O O Hf Hf Hf Hf O O Hf Hf O O O Hf Hf O O O O O O Hf O O Hf Hf O O O O Hf O O Hf O O O Hf O Hf O O O O O Y O O O O O C C O Y O Y O O O C Y C", "tags": "0101000101110111110101010110000011101111000110111011010110100001100110101222221122222221122112121212111111122221122122211121221212122111112211111111111111111111111111", "positions_angstrom": [[0.085, 1.847, 6.441], [1.066, 8.16, 9.465], [5.733, 1.923, 9.103], [1.39, 2.88, 11.542], [9.48, 2.924, 5.81], [9.494, 8.159, 6.381], [8.336, 3.964, 6.436], [1.078, 8.852, 13.946], [6.788, 7.422, 6.151], [2.922, 2.397, 11.304], [6.908, 1.863, 10.184], [2.6, 9.831, 11.675], [6.843, 3.628, 5.862], [3.109, 6.393, 11.88], [4.307, 7.413, 11.444], [6.335, 3.781, 18.481], [5.647, 6.828, 12.116], [10.129, 8.831, 13.266], [8.656, 5.58, 6.332], [7.944, 7.481, 13.106], [0.212, 9.227, 6.732], [0.167, 3.923, 11.436], [4.4, 2.756, 8.708], [9.411, 3.495, 12.392], [8.275, 7.118, 6.813], [8.762, 7.333, 9.926], [1.52, 9.009, 10.769], [4.267, 8.167, 5.369], [3.259, 9.254, 6.12], [3.869, 7.798, 8.488], [1.657, 8.867, 6.008], [5.261, 3.991, 6.123], [7.246, 2.262, 13.319], [7.959, 6.215, 10.801], [1.646, 7.299, 13.846], [4.216, 2.88, 5.498], [3.922, 8.919, 11.908], [6.78, 0.692, 12.868], [7.176, 6.356, 12.232], [3.532, 3.165, 9.99], [1.594, 2.156, 5.892], [10.28, 0.24, 6.245], [2.362, 7.375, 8.916], [4.683, 7.645, 9.872], [1.966, 9.954, 13.165], [8.092, 7.309, 8.433], [8.386, 1.569, 9.56], [2.888, 0.775, 11.04], [7.102, 3.293, 10.947], [3.715, 9.208, 7.69], [7.802, 3.505, 12.394], [8.675, 8.679, 10.892], [5.203, 6.975, 6.048], [7.262, 4.916, 12.978], [8.313, 3.641, 8.017], [8.004, 10.159, 13.026], [8.698, 8.798, 12.532], [0.012, 2.103, 8.042], [10.364, 7.106, 9.761], [4.516, 6.73, 7.488], [3.172, 1.799, 6.169], [5.078, 5.465, 5.423], [3.427, 1.845, 7.78], [0.673, 5.418, 11.888], [10.029, 3.776, 9.95], [3.462, 0.288, 5.612], [4.916, 3.97, 7.735], [3.87, 2.728, 12.522], [6.49, 0.751, 11.274], [9.313, 2.744, 8.91], [1.9, 5.904, 12.889], [0.502, 9.185, 8.35], [1.13, 7.511, 18.33], [5.15, 3.876, 22.336], [2.674, 2.12, 24.094], [5.483, 5.625, 24.148], [10.732, 2.118, 24.149], [2.674, 5.623, 24.095], [9.03, 7.161, 18.455], [10.46, 5.607, 18.457], [4.04, 9.122, 22.621], [7.923, 9.124, 24.093], [6.628, 7.371, 23.723], [1.376, 3.868, 23.724], [5.15, 0.373, 22.337], [2.622, 7.373, 22.136], [1.375, 7.369, 23.722], [3.811, 9.18, 20.276], [6.55, 2.176, 20.37], [1.378, 0.368, 23.724], [9.291, 9.121, 22.621], [8.254, 5.807, 15.804], [8.83, 0.696, 15.552], [10.402, 0.37, 22.336], [2.289, 0.412, 16.616], [7.873, 7.369, 22.136], [6.09, 0.138, 18.928], [2.674, 9.121, 24.094], [1.218, 9.126, 20.366], [7.924, 5.624, 24.096], [1.264, 2.085, 20.086], [1.171, 0.161, 18.324], [7.79, 3.864, 19.954], [3.889, 3.862, 18.624], [3.15, 1.934, 15.693], [2.342, 7.384, 20.02], [2.41, 3.881, 19.981], [4.039, 5.625, 22.621], [6.625, 0.371, 23.724], [5.482, 9.122, 24.148], [7.92, 2.121, 24.093], [4.748, 9.099, 18.456], [5.123, 2.163, 18.967], [10.733, 5.619, 24.146], [2.623, 3.872, 22.138], [5.484, 5.918, 16.823], [9.289, 2.119, 22.622], [9.29, 5.62, 22.621], [5.48, 2.125, 24.149], [9.197, 3.861, 18.416], [3.666, 7.195, 18.449], [6.507, 9.637, 16.305], [10.4, 3.867, 22.337], [9.068, 2.162, 20.464], [4.04, 2.124, 22.621], [7.872, 0.371, 22.137], [9.02, 0.568, 18.466], [6.625, 3.873, 23.725], [10.431, 2.151, 18.498], [7.87, 3.873, 22.138], [9.066, 5.561, 20.473], [2.623, 0.374, 22.136], [10.401, 7.37, 22.334], [7.789, 7.192, 20.012], [0.675, 5.713, 16.574], [6.563, 5.556, 20.242], [7.776, 0.543, 20.029], [3.8, 2.09, 20.514], [5.151, 7.374, 22.334], [10.732, 9.119, 24.148], [2.356, 0.352, 20.026], [1.26, 5.636, 20.079], [5.114, 5.594, 18.864], [8.644, 9.123, 20.399], [3.621, 0.72, 18.328], [5.24, 4.326, 15.304], [10.396, 1.362, 13.975], [6.134, 1.43, 16.414], [2.303, 7.287, 16.487], [9.472, 3.92, 15.217], [1.237, 3.85, 18.287], [6.15, 7.72, 18.938], [1.202, 9.264, 15.53], [0.697, 1.888, 16.632], [4.747, 5.174, 16.081], [6.338, 0.279, 16.301], [5.566, 0.433, 13.843], [4.759, 2.397, 14.329], [3.564, 9.215, 16.787], [10.164, 9.105, 18.712], [3.45, 5.323, 16.193], [3.78, 5.645, 20.497], [2.097, 4.736, 13.942], [8.866, 4.877, 15.513], [1.63, 3.813, 15.869], [9.617, 1.044, 14.771]]}, "run_times": ["melt and quench of 2 cells with the learned potential PET-MAD, 64 runs (166 atoms): 2,106 to 6,745 s each on 4 vCPUs (AMD EPYC, Intel Xeon).", "r²SCAN relaxation, 125 runs (166 atoms): 161 to 999 s each on 16 vCPUs (AMD EPYC, Intel Xeon).", "HSE06 single point, 4 runs (166 atoms): 435 to 1,223 s each on 16 vCPUs (AMD EPYC, Intel Xeon)."]}